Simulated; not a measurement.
{"formula": "Ba6Pd2Au", "space_group": "C2/m", "property": "electric field gradients and quadrupole couplings", "method": {"name": "r²SCAN+rVV10", "program": "our DFT code", "known_error": "These runs use our DFT code's usual PAW data, as the ground state did."}, "notes": ["The gradients are for atoms at rest. Vzz is the tensor's principal value of largest size. A coupling is the size of eQVzz/h, for the isotope's tabulated quadrupole moment Q (Stone, IAEA, INDC(NDS)-0833, 2021). A site's number counts its element's sites in the structure's order.", "Spin–orbit coupling is left out, which can move the gradients at and beside Au. In our tests it moved some heavy elements' by next to nothing, and Bi's in Bi₂Se₃ by over half."], "caution": "Some of these results are doubtful; see the notes after them.", "values": {"sites": {"Ba1": {"Vzz_1e21_V_per_m2": 2.74, "asymmetry": 0.31, "isotope": "137Ba", "quadrupole_coupling_size_MHz": 15.6, "highest_NQR_line_MHz": 7.94}, "Ba2": {"Vzz_1e21_V_per_m2": 2.17, "asymmetry": 0.17, "isotope": "137Ba", "quadrupole_coupling_size_MHz": 12.4, "highest_NQR_line_MHz": 6.22}, "Ba3": {"Vzz_1e21_V_per_m2": 2.39, "asymmetry": 0.44, "isotope": "137Ba", "quadrupole_coupling_size_MHz": 13.6, "highest_NQR_line_MHz": 7.04}, "Pd": {"Vzz_1e21_V_per_m2": -1.48, "asymmetry": 0.2, "isotope": "105Pd", "quadrupole_coupling_size_MHz": 23.6, "highest_NQR_line_MHz": 7.01}, "Au": {"Vzz_1e21_V_per_m2": 3.31, "asymmetry": 0.94, "Vzz_axis": "at 52° to its shortest bond (to Ba)", "isotope": "197Au", "quadrupole_coupling_size_MHz": 43.8, "highest_NQR_line_MHz": 25.0}}}, "structure": {"cell": {"a": 19.842, "b": 4.619, "c": 9.064, "beta": 101.12}, "sites": [["Ba", "4i", 0.1662, 0, 0.0972], ["Ba", "4i", 0.1706, 0, 0.5748], ["Ba", "4i", 0.4944, 0, 0.7482], ["Pd", "4i", 0.3334, 0, 0.6657], ["Au", "2a", 0, 0, 0]], "relaxed_in": "r²SCAN+rVV10", "starting_structure": "a calculated one from the Alexandria database"}, "ground_state": {"method": "r²SCAN+rVV10", "program": "our DFT code", "energy_above_hull_meV_per_atom": 8, "magnetic_order": "ferromagnetic", "kind_of_order_is_decided_in_this_method": false}, "notes_on_the_results": {"notes": ["The gradient at Pd is what is left of large parts that cancel. In our repeats of gradients over 0.3 × 10²¹ V/m² that passed our other checks, our DFT code's and VASP's sizes differed by over a quarter at 3 of 36 sites of Pd.", "The gradient at Au is less sure than the known error says. Those of linear gold(I) were 11 to 38% too small, and those of square-planar gold(III) up to 1.9 mm/s off, most of all where the measured one is near zero.", "At Ba1, Ba2, Ba3 and Pd, a coarser mesh of k-points may change the gradient by up to a quarter, or by 0.04 × 10²¹ V/m² where it is small.", "Where the asymmetry is near 1, Vzz's sign and axis say little.", "The remaining notes are on the crystal's structure and ground state.", "The magnetic order is undecided, since no order with opposed spins was tried. DFT often gives a metal weak moments that the real one lacks, so this one's may not be real."]}, "run_times": {"this_property": ["Our DFT code, r²SCAN+rVV10 single point with electric field gradients (9 atoms, 972 k-points, spin-polarised): 5.5 min on 16 vCPUs (Intel Xeon).", "Our DFT code, r²SCAN+rVV10 single point with electric field gradients on a coarser k-mesh as a check (9 atoms, 576 k-points, spin-polarised): 2.4 min on 16 vCPUs (Intel Xeon).", "Together these used 2.1 vCPU-hours."]}}